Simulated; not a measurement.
{"formula": "Rb2GdCl5", "space_group": "Pnma", "property": "magnetic ground state among collinear orders", "method": {"name": "r²SCAN+rVV10", "program": "dft", "known_error": "On compounds whose moments are Gd's in our tests, it told rightly whether a magnet has a net moment or is an antiferromagnet in 74 of 88, and gave a net moment to 14 of the 68 antiferromagnets. Its competing phases and elements may have used any of our builds. Put on one zero, their energies agreed within 0.13 meV per atom in nine of ten, but about one magnetic run in fifty ended in another state."}, "notes": ["The moments are spins alone, and a site's is that within a sphere whose radius is about 0.4 of its atom's shortest bond.", "The gap of a halide in r²SCAN+rVV10 is typically 25 to 35% too narrow, by our tests."], "caution": "Some of these results are doubtful; see the notes after them.", "values": {"magnetic_order": "ferromagnetic", "kind_of_order_is_decided_in_this_method": false, "net_moment_μB_per_formula_unit": 7.0, "magnetisation_T": 0.36, "site_moments_μB": {"Gd": 6.96}, "list_of_orders": [{"order": "parallel spins", "energy_meV_per_magnetic_atom": 0}, {"order": "spins opposed in none of the Gd–Gd pairs at 4.54 Å and half at 7.04 Å", "energy_meV_per_magnetic_atom": 0.0}, {"order": "spins opposed in none of the Gd–Gd pairs at 4.54 Å and all at 7.04 Å", "energy_meV_per_magnetic_atom": 0.0}, {"order": "spins opposed in half of the Gd–Gd pairs at 4.54 Å and none at 7.04 Å", "energy_meV_per_magnetic_atom": 0.1}, {"order": "spins opposed in all of the Gd–Gd pairs at 4.54 Å and none at 7.04 Å", "energy_meV_per_magnetic_atom": 0.3}]}, "structure": {"cell": {"a": 12.864, "b": 8.77, "c": 8.068}, "sites": [["Rb", "8d", 0.1698, 0.0088, 0.0677], ["Gd", "4c", 0.0053, 0.25, 0.5722], ["Cl", "4c", 0.0104, 0.25, 0.9093], ["Cl", "4c", 0.1808, 0.25, 0.3923], ["Cl", "4c", 0.3014, 0.25, 0.8517], ["Cl", "8d", 0.0672, 0.5448, 0.6674]], "relaxed_in": "r²SCAN+rVV10", "starting_structure": "a calculated one from the Materials Project"}, "ground_state": {"method": "r²SCAN+rVV10", "program": "dft", "energy_above_hull_meV_per_atom": 0}, "notes_on_the_results": {"notes": ["By their coarse meshes of k-points, the list's energies can be several meV off.", "The lowest orders that were compared lie within 1 meV per magnetic atom of each other, so in this method the crystal would order only below about 10 K, if at all, unless other pairs of spins couple more strongly.", "The magnetic order is undecided, since the lowest states are too close to rank with confidence. One of them has opposed spins and no net moment, and the values are for another.", "This is the lowest state found from nine collinear starts. The list's distances and energies, per Gd, are from rougher runs with fewer k-points, on the structure relaxed from parallel spins. The list leaves out further states, from +0.1 up."]}}